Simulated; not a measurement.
{"material": "amorphous SiO₂/largely crystalline HfO₂ with an oxide layer of 75% Zr and 25% Ta", "family": "dipole layers between amorphous silica and largely crystalline hafnia", "design": {"dopant": "Zr", "codopant": "Ta", "share": 25}, "added_cations_1e14_per_cm2": {"Ta": 1.81, "Zr": 5.44}, "method": "Learned potentials made this structure. NEP89 quenched the two films, and PET-MAD relaxed them, and then, with every mass set to 25 u, melted the middle of the stack at 5000 K, held it at 3200 K for 4.5 ps, cooled it to 1400 K in 9 ps and then to 100 K, and relaxed it. r²SCAN at 500 eV (PAW, Γ point, dipole correction) then relaxed it for up to 12 steps, towards 0.12 eV/Å. Atoms tagged 0 stayed where the potentials put them, and those tagged 2 moved as one body. The undoped stacks' and crystalline oxides' values were calculated beforehand in the DFT code, with the same PAW files. A threshold shift is the vacuum step of a blank, which is the same stack with a layer of HfO₂, less this stack's.", "check_against_measurements": "This method missed its check: for six elements, differences between mean shifts were 0.32 V off, where 0.25 was allowed and predicting no change gives 0.44. That supports a large change's direction, and not its size. The other quantities are unchecked. No measured shift was compared for Zr.", "limits": "There is no silicon channel, gate metal or fixed charge, and the layer was put at the interface by hand. The potentials have no explicit long-range electrostatics. PET-MAD's energies favour large dipoles more than r²SCAN's do, so it probably exaggerates differences between layers. The slab's free faces can set its gap. The melt's height is fixed by an assumed volume for each oxide, which the added thickness mostly repeats.", "note": "This is one small glass. Its step scatters from glass to glass by 0.6 to 1.2 V, depending on the layer, so only the mean of many is a prediction. A state's shares are as the DFT code divides it among the atoms, and another division would give other shares.", "zero_of_the_shifts": "The blank only adds HfO₂ to HfO₂, which should shift nothing, yet its vacuum step lies 0.26 ± 0.05 V from that of the stack with no layer, for an unknown cause. So the zero of these shifts is unsure by about that much, and those from the blank were mostly more negative than the measured ones. This layer's mean shift is negative from the blank and positive from the stack with no layer, so the calculation doesn't show which way it moves a threshold.", "threshold_shift_of_all_cells_V": {"mean": -0.126, "standard_error": 0.059, "cells": 127, "mean_from_the_stack_with_no_layer": 0.139}, "r2SCAN": {"vacuum_step_hafnia_less_silica_eV": -0.383, "slab_gap_eV": 3.606, "highest_filled_state_shares": {"O": 0.94, "Si": 0.0, "Hf": 0.05, "Zr": 0.0, "Ta": 0.0}, "lowest_empty_state_shares": {"O": 0.34, "Si": 0.0, "Hf": 0.07, "Zr": 0.04, "Ta": 0.55}, "threshold_shift_V": -1.544, "largest_force_left_eV_per_angstrom": 0.107, "dopants": {"Ta": {"effective_coordination_number": 4.82, "oxygen_bond_angstrom": 1.931, "share_of_its_oxygens_on_Si": 0.0, "share_of_its_oxygens_on_Hf": 0.6}, "Zr": {"effective_coordination_number": 4.79, "oxygen_bond_angstrom": 2.047, "share_of_its_oxygens_on_Si": 0.26, "share_of_its_oxygens_on_Hf": 0.52}}, "Si_O_Si_bridges": 45, "oxygens_on_one_Si": 6, "O_O_bonds": 0}, "structure_from_the_learned_potentials": {"cell_angstrom": [10.5, 10.5, 29.0], "elements": "O O O O Si O O Si Si Si O O Si O O O O Si Si O O O O O Si Si O Si O O O O O Si Si Si O Si Si Si Si O O O O O O Si O O O O O O O O O O Si Si Si O O Si O O Si O O O Si O O O O O Hf O O Hf O O O O Hf O O O O O O O Hf O Hf O Hf O O Hf O O Hf Hf Hf Hf O Hf Hf O O Hf O O Hf O O O O O O Hf Hf O Hf O O O O O Hf Hf Hf O O Hf O Hf O O Hf O O O O Zr O Zr O O Ta O Ta Zr O O O O O Zr O O O O O Zr O Zr O", "tags": "1011010000011000100100010110010101111111100011011001010111101110100100012111122221221221111122111222111211122112121221212111211212122222122112221111111111111111111111111", "positions_angstrom": [[2.07, 6.903, 10.272], [8.428, 9.501, 7.281], [1.227, 2.338, 9.482], [2.332, 3.571, 14.823], [6.46, 1.243, 5.804], [7.916, 7.927, 12.565], [7.334, 5.438, 5.522], [0.918, 10.482, 6.319], [5.293, 10.36, 8.049], [8.407, 6.592, 5.98], [3.147, 2.494, 5.888], [9.564, 4.499, 12.853], [6.992, 7.938, 11.172], [2.041, 4.934, 5.858], [6.105, 4.55, 7.771], [6.341, 0.931, 7.397], [5.042, 10.432, 9.596], [0.314, 2.493, 8.131], [7.405, 8.448, 7.976], [1.715, 9.737, 9.921], [0.814, 1.424, 7.041], [8.409, 8.034, 5.149], [5.873, 8.886, 7.588], [4.476, 5.21, 9.994], [0.693, 5.272, 6.726], [5.036, 10.298, 11.176], [5.485, 1.201, 11.83], [3.574, 0.929, 5.933], [9.287, 2.164, 8.524], [5.488, 2.91, 9.75], [3.861, 0.274, 7.408], [3.603, 9.999, 11.762], [2.281, 0.068, 5.421], [0.401, 9.363, 9.056], [2.172, 7.143, 11.868], [0.31, 4.892, 11.934], [7.156, 3.117, 12.055], [0.718, 6.532, 9.472], [8.996, 1.27, 9.84], [7.212, 7.92, 14.06], [2.042, 9.961, 11.482], [7.872, 6.982, 7.472], [10.147, 10.115, 5.37], [5.003, 0.852, 5.135], [5.961, 9.09, 11.598], [10.332, 7.887, 9.39], [0.218, 3.897, 7.39], [6.392, 2.247, 10.95], [1.471, 0.922, 11.87], [9.927, 5.966, 5.954], [1.153, 6.205, 7.953], [4.706, 4.682, 12.66], [7.592, 0.254, 5.144], [1.248, 6.041, 12.611], [3.555, 4.084, 7.898], [7.44, 1.236, 10.176], [3.777, 6.972, 12.127], [6.244, 6.509, 11.216], [0.848, 2.187, 11.073], [6.264, 4.364, 6.14], [4.813, 5.786, 11.488], [9.714, 10.349, 9.56], [10.456, 5.406, 10.388], [4.898, 4.13, 8.812], [9.73, 1.959, 11.135], [6.743, 2.852, 5.69], [3.355, 4.049, 6.273], [1.246, 3.553, 11.805], [0.94, 9.397, 7.523], [4.732, 4.597, 5.584], [8.635, 9.6, 5.672], [7.494, 8.318, 9.651], [4.652, 9.59, 22.05], [0.416, 4.825, 16.135], [5.513, 6.334, 18.944], [6.099, 0.931, 20.192], [1.734, 6.288, 19.794], [7.42, 0.844, 23.81], [2.122, 9.588, 21.844], [0.88, 2.59, 23.432], [7.42, 7.846, 23.821], [6.158, 3.996, 19.476], [7.42, 4.339, 23.816], [4.977, 4.344, 23.858], [4.317, 7.868, 18.324], [4.977, 7.838, 23.861], [4.656, 2.592, 22.045], [0.844, 9.503, 17.635], [8.624, 0.817, 20.235], [8.643, 4.37, 20.086], [3.316, 4.423, 20.187], [0.717, 7.975, 20.081], [6.125, 2.591, 23.439], [9.899, 9.59, 22.053], [4.753, 0.772, 18.726], [2.971, 5.94, 18.018], [7.482, 2.427, 19.624], [4.978, 0.843, 23.861], [7.371, 6.099, 21.861], [6.124, 9.59, 23.442], [3.095, 6.075, 15.023], [3.319, 7.706, 20.109], [2.552, 10.015, 16.453], [0.875, 6.091, 23.435], [2.006, 2.581, 19.686], [1.606, 9.723, 19.732], [0.809, 1.01, 19.719], [3.537, 7.84, 22.33], [6.12, 6.091, 23.442], [3.022, 8.004, 16.621], [6.632, 1.513, 17.875], [8.784, 7.842, 22.343], [4.458, 0.458, 16.625], [7.37, 9.592, 21.857], [7.309, 5.929, 19.719], [4.654, 6.092, 22.042], [10.232, 4.344, 23.863], [8.131, 5.697, 17.792], [2.174, 7.844, 23.808], [8.341, 9.842, 17.883], [9.9, 6.094, 22.049], [4.477, 4.457, 18.499], [7.418, 9.734, 19.731], [3.316, 0.927, 20.252], [3.54, 4.342, 22.327], [8.856, 2.74, 17.962], [7.182, 1.5, 14.994], [2.127, 2.593, 21.844], [5.657, 9.277, 18.84], [2.174, 4.337, 23.801], [6.865, 5.936, 16.186], [3.542, 0.841, 22.327], [8.788, 4.343, 22.342], [10.233, 0.842, 23.861], [9.903, 2.594, 22.049], [0.879, 9.588, 23.434], [0.767, 4.383, 19.811], [8.79, 0.842, 22.339], [2.173, 0.838, 23.798], [8.074, 7.794, 20.083], [9.99, 4.45, 18.266], [2.124, 6.097, 21.848], [10.231, 7.839, 23.865], [7.376, 2.596, 21.855], [3.696, 2.584, 18.338], [5.318, 0.585, 14.84], [9.686, 2.521, 15.173], [8.26, 3.27, 13.752], [0.607, 7.637, 15.615], [4.613, 2.289, 14.308], [1.601, 6.323, 16.374], [6.062, 6.704, 14.205], [0.963, 2.814, 15.814], [4.22, 4.18, 14.546], [1.029, 2.986, 17.72], [3.606, 9.611, 14.663], [7.437, 4.496, 14.942], [6.229, 9.199, 14.366], [9.425, 10.304, 15.624], [8.301, 1.199, 16.656], [3.212, 9.79, 18.407], [8.145, 7.545, 15.367], [1.591, 1.073, 15.726], [5.166, 4.674, 16.434], [0.473, 6.347, 18.065], [4.361, 7.76, 14.927], [1.596, 8.613, 12.291], [9.671, 8.793, 16.697], [5.493, 7.48, 16.581]]}, "structure_after_r2SCAN": {"cell_angstrom": [10.5, 10.5, 29.0], "elements": "O O O O Si O O Si Si Si O O Si O O O O Si Si O O O O O Si Si O Si O O O O O Si Si Si O Si Si Si Si O O O O O O Si O O O O O O O O O O Si Si Si O O Si O O Si O O O Si O O O O O Hf O O Hf O O O O Hf O O O O O O O Hf O Hf O Hf O O Hf O O Hf Hf Hf Hf O Hf Hf O O Hf O O Hf O O O O O O Hf Hf O Hf O O O O O Hf Hf Hf O O Hf O Hf O O Hf O O O O Zr O Zr O O Ta O Ta Zr O O O O O Zr O O O O O Zr O Zr O", "tags": "1011010000011000100100010110010101111111100011011001010111101110100100012111122221221221111122111222111211122112121221212111211212122222122112221111111111111111111111111", "positions_angstrom": [[2.172, 7.02, 10.171], [8.428, 9.501, 7.281], [1.223, 2.34, 9.483], [2.665, 3.916, 14.557], [6.46, 1.243, 5.804], [8.197, 8.188, 12.317], [7.334, 5.438, 5.522], [0.918, 10.482, 6.319], [5.293, 10.36, 8.049], [8.407, 6.592, 5.98], [3.147, 2.494, 5.888], [9.68, 4.742, 12.733], [7.13, 8.05, 11.079], [2.041, 4.934, 5.858], [6.105, 4.55, 7.771], [6.341, 0.931, 7.397], [5.116, 10.506, 9.591], [0.314, 2.493, 8.131], [7.405, 8.448, 7.976], [1.71, 9.788, 9.898], [0.814, 1.424, 7.041], [8.409, 8.034, 5.149], [5.873, 8.886, 7.588], [4.57, 5.328, 9.88], [0.693, 5.272, 6.726], [5.096, 10.321, 11.158], [5.614, 1.188, 11.877], [3.574, 0.929, 5.933], [9.287, 2.164, 8.524], [5.415, 2.904, 9.77], [3.861, 0.274, 7.408], [3.624, 10.127, 11.642], [2.281, 0.068, 5.421], [0.396, 9.39, 9.056], [2.353, 7.21, 11.766], [0.489, 4.956, 11.874], [7.221, 3.249, 11.887], [0.794, 6.592, 9.454], [8.995, 1.287, 9.843], [7.551, 8.24, 13.833], [2.062, 10.004, 11.45], [7.872, 6.982, 7.472], [10.147, 10.115, 5.37], [5.003, 0.852, 5.135], [5.956, 9.056, 11.554], [10.354, 7.908, 9.405], [0.218, 3.897, 7.39], [6.419, 2.291, 10.916], [1.436, 0.922, 11.881], [9.927, 5.966, 5.954], [1.153, 6.205, 7.953], [4.962, 4.863, 12.477], [7.592, 0.254, 5.144], [1.527, 6.038, 12.503], [3.555, 4.084, 7.898], [7.436, 1.258, 10.141], [3.978, 7.135, 11.925], [6.468, 6.588, 11.044], [0.846, 2.192, 11.075], [6.264, 4.364, 6.14], [5.007, 5.943, 11.319], [9.712, 10.369, 9.564], [10.62, 5.417, 10.338], [4.898, 4.13, 8.812], [9.724, 1.995, 11.133], [6.743, 2.852, 5.69], [3.355, 4.049, 6.273], [1.297, 3.535, 11.816], [0.94, 9.397, 7.523], [4.732, 4.597, 5.584], [8.635, 9.6, 5.672], [7.582, 8.481, 9.592], [5.062, 10.019, 21.659], [0.738, 5.194, 15.794], [5.921, 6.771, 18.55], [6.472, 1.352, 19.801], [2.105, 6.7, 19.426], [7.831, 1.273, 23.418], [2.533, 10.018, 21.453], [1.291, 3.02, 23.041], [7.831, 8.275, 23.43], [6.553, 4.435, 19.141], [7.831, 4.768, 23.425], [5.388, 4.774, 23.467], [4.685, 8.3, 17.942], [5.387, 8.268, 23.47], [5.066, 3.022, 21.654], [1.214, 9.908, 17.25], [9.001, 1.241, 19.842], [9.043, 4.796, 19.715], [3.682, 4.853, 19.83], [1.101, 8.386, 19.71], [6.536, 3.02, 23.047], [10.309, 10.019, 21.662], [5.128, 1.185, 18.324], [3.321, 6.352, 17.658], [7.859, 2.844, 19.258], [5.389, 1.272, 23.47], [7.782, 6.528, 21.47], [6.534, 10.019, 23.051], [3.429, 6.436, 14.708], [3.704, 8.126, 19.724], [2.902, 10.41, 16.077], [1.286, 6.52, 23.043], [2.39, 2.98, 19.312], [1.995, 10.128, 19.363], [1.199, 1.415, 19.362], [3.948, 8.27, 21.938], [6.53, 6.521, 23.051], [3.362, 8.407, 16.248], [7.01, 1.914, 17.493], [9.195, 8.272, 21.952], [4.8, 0.838, 16.239], [7.781, 10.021, 21.466], [7.697, 6.359, 19.358], [5.065, 6.522, 21.651], [10.643, 4.774, 23.472], [8.525, 6.084, 17.449], [2.584, 8.273, 23.417], [8.747, 10.233, 17.532], [10.311, 6.523, 21.658], [4.861, 4.884, 18.199], [7.789, 10.157, 19.352], [3.711, 1.341, 19.859], [3.951, 4.771, 21.935], [9.224, 3.134, 17.618], [7.533, 1.777, 14.665], [2.538, 3.022, 21.453], [6.039, 9.702, 18.432], [2.584, 4.767, 23.41], [7.189, 6.29, 15.924], [3.953, 1.27, 21.936], [9.199, 4.772, 21.95], [10.644, 1.271, 23.47], [10.314, 3.024, 21.658], [1.289, 10.018, 23.042], [1.162, 4.786, 19.419], [9.201, 1.271, 21.947], [2.584, 1.268, 23.406], [8.458, 8.221, 19.691], [10.336, 4.842, 17.921], [2.535, 6.526, 21.457], [10.642, 8.268, 23.474], [7.786, 3.026, 21.464], [4.078, 3.017, 17.961], [5.651, 0.91, 14.446], [9.947, 2.853, 14.912], [8.377, 3.476, 13.564], [0.965, 8.003, 15.237], [5.01, 2.678, 14.112], [1.926, 6.69, 16.046], [6.399, 7.031, 13.926], [1.258, 3.161, 15.489], [4.549, 4.524, 14.384], [1.39, 3.328, 17.365], [3.968, 9.971, 14.288], [7.606, 4.772, 14.72], [6.627, 9.541, 14.12], [9.733, 10.602, 15.218], [8.686, 1.542, 16.331], [3.579, 10.205, 18.024], [8.5, 7.851, 15.105], [1.87, 1.418, 15.318], [5.481, 5.086, 16.197], [0.809, 6.766, 17.708], [4.68, 8.104, 14.575], [1.722, 8.633, 12.26], [10.052, 9.148, 16.34], [5.82, 7.856, 16.222]]}, "run_times": ["melt and quench of 2 cells with the learned potential PET-MAD, 64 runs (169 atoms): 3,575 to 5,745 s each on 4 vCPUs (AMD EPYC).", "r²SCAN relaxation, 128 runs (169 atoms): 101 to 1,097 s each on 16 vCPUs (AMD EPYC, Intel Xeon).", "HSE06 single point, 4 runs (169 atoms): 649 to 826 s each on 16 vCPUs (AMD EPYC, Intel Xeon)."]}